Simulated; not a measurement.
{"material": "amorphous Hf₅₃Al₄₇ oxide", "family": "amorphous high-κ oxides", "design": {"base": "Hf", "second": "Al", "second_percent": 47, "third": null, "third_percent": 0, "fourth": null, "fourth_percent": 0, "nitrogen": 0}, "nominal_atomic_percent": {"Al": 17.0, "Hf": 19.17, "O": 63.83}, "method": "One cell of this glass, which learned potentials quenched from the melt and DFT then relaxed. One cell's values scatter about the glass's. Springs kept the hot anions from pairing. So fast a quench leaves more disorder than a real glass has, and the composition may really crystallise or unmix. VASP then calculated the cells in r²SCAN+rVV10 at one k-point, without spin. A cell counts as relaxed if no force is over 0.15 eV/Å. A learned potential proposes how the ions follow a strain or a field, and directions in which it slides are pinned. That can leave one cell's modulus a fifth too high. The moduli are Voigt's averages, an upper bound. Neighbours are counted within 1.32 times the cation's usual distance to its three nearest anions, and their means are over the cations. The mean bond length averages each kind of bond's median. The formation energy is from the elements' crystals and molecules, whose runs had their own cutoff and k-meshes, with no correction. The electrons' responses are plain r²SCAN's. The spectrum is of independent electrons on a finer mesh, with the empty bands raised by HSE06's shift. Tauc's line is fitted where α is 30,000 to 200,000 per cm, and no gap is given where it ends well below the cells' lowest transitions. The index is at 633 nm, from ε∞ in a finite field, with that spectrum's dispersion.", "check_against_measurements": {"summary": "Against measurements on dense films and bulk glasses of oxides and oxynitrides, this method's mean error, and its root-mean-square error in a change, were: density 1% low and 5% (45 cases); Young's modulus 18% low and 21% (29 cases); index 1% high and 3% (34 cases); dielectric constant κ 3% low and 37% (76 cases); Tauc gap 13% low and 23% (31 cases, and 1 with no value). Over amorphous materials of all sorts, they were 1% high and 2% for 50 bond lengths, and 1% high and 13% for 53 coordination numbers. No formation energy or thermal conductivity was compared.", "properties": {"density": {"bar": "met", "least_change_taken_as_resolved": "12%"}, "Young's modulus": {"bar": "missed, with an error in a change of 21% (23% among films), against a bar of 11% and 64% for predicting no change", "least_change_taken_as_resolved": "26%"}, "refractive index": {"bar": "missed, with an error in a change of 4.1% among films, against a bar of 3.5% and 19% for predicting no change", "least_change_taken_as_resolved": "7%"}, "dielectric constant κ": {"bar": "missed, with an error in a change of 37% (45% among films), against a bar of 15% and 90% for predicting no change", "least_change_taken_as_resolved": "57%"}, "Tauc gap": {"bar": "missed, with an error in a change of 23%, against a bar of 9% and 39% for predicting no change", "least_change_taken_as_resolved": "26%"}, "mean bond length": {"bar": "missed, with an error in a change of 2.7% among films, against a bar of 2% and 22% for predicting no change", "least_change_taken_as_resolved": "4%"}, "mean coordination number": {"bar": "missed, with an error in a change of 13% (15% among films), against a bar of 10% and 69% for predicting no change", "least_change_taken_as_resolved": "17%"}}}, "atoms_in_the_cell": {"Al": 18, "Hf": 19, "O": 65}, "density_g_per_cm3": 7.121, "youngs_modulus_gpa": 155.495, "mean_coordination": 5.811, "mean_bond_length_angstrom": 2.0, "formation_energy_ev_per_atom": -3.511, "bulk_modulus_gpa": 156.602, "shear_modulus_gpa": 58.259, "failures": [], "structure_from_the_learned_potential": {"cubic_cell_side_angstrom": 10.488, "positions_angstrom": {"Al": [[8.453, 8.894, 3.904], [10.486, 4.775, 7.387], [0.444, 7.117, 9.072], [0.334, 9.917, 7.09], [4.588, 10.033, 7.247], [3.511, 6.766, 9.882], [0.731, 0.093, 4.472], [5.512, 9.001, 4.589], [3.561, 6.452, 4.596], [0.534, 7.538, 5.752], [7.922, 0.738, 5.001], [8.542, 3.58, 9.525], [1.31, 6.185, 3.195], [8.561, 6.247, 10.35], [1.117, 1.393, 1.671], [9.61, 4.01, 1.972], [5.021, 1.957, 8.223], [4.175, 3.832, 6.458]], "Hf": [[1.399, 4.164, 10.457], [5.914, 8.646, 9.859], [7.871, 0.755, 8.41], [6.149, 6.796, 2.167], [3.649, 4.784, 2.014], [2.666, 9.744, 9.638], [7.353, 3.551, 6.629], [6.824, 3.36, 2.761], [8.714, 5.905, 4.347], [4.668, 1.605, 4.485], [1.332, 3.348, 4.537], [5.432, 4.418, 9.61], [3.315, 9.036, 2.197], [8.268, 0.732, 1.168], [1.876, 2.005, 7.584], [5.535, 6.624, 6.989], [0.035, 8.754, 1.665], [4.34, 1.56, 1.188], [8.536, 7.743, 7.164]], "O": [[4.703, 7.723, 5.47], [8.747, 1.85, 9.925], [6.819, 2.676, 8.52], [7.41, 10.071, 10.093], [8.102, 1.648, 6.472], [8.052, 5.105, 2.38], [2.945, 3.087, 1.266], [6.434, 1.668, 1.472], [6.699, 1.669, 4.116], [0.489, 3.009, 1.394], [1.183, 1.621, 3.516], [0.753, 1.056, 6.141], [4.846, 2.46, 9.95], [1.646, 5.544, 1.52], [7.6, 4.131, 4.691], [9.012, 3.894, 7.824], [5.965, 0.369, 7.956], [5.615, 4.764, 1.231], [3.41, 5.053, 10.291], [2.537, 4.7, 3.739], [7.129, 9.602, 4.926], [10.297, 0.305, 1.166], [2.901, 7.244, 3.023], [10.051, 7.458, 0.15], [9.393, 0.036, 4.322], [1.031, 3.676, 6.486], [7.364, 4.85, 9.891], [5.444, 2.533, 6.289], [7.15, 7.31, 0.402], [4.559, 10.04, 0.303], [9.005, 6.577, 8.657], [10.362, 4.607, 3.593], [8.516, 9.376, 2.172], [3.99, 0.418, 2.973], [7.506, 7.339, 3.548], [9.618, 4.646, 0.21], [10.299, 7.192, 3.007], [0.217, 8.013, 7.507], [2.18, 7.645, 9.179], [9.031, 9.855, 7.476], [0.881, 5.407, 8.782], [1.741, 6.583, 5.006], [9.292, 7.954, 5.198], [1.014, 2.728, 9.13], [3.999, 5.483, 6.038], [3.14, 2.67, 5.402], [8.615, 2.537, 2.263], [2.447, 0.747, 0.656], [5.844, 4.663, 7.476], [4.935, 5.786, 3.439], [9.952, 5.894, 6.128], [7.345, 6.366, 6.13], [1.907, 8.751, 0.766], [3.616, 3.294, 7.996], [4.462, 7.538, 0.732], [1.093, 9.231, 5.613], [4.244, 8.843, 8.468], [5.29, 8.577, 2.907], [4.749, 3.017, 2.997], [1.219, 0.007, 8.496], [5.013, 6.451, 8.979], [3.556, 0.8, 7.964], [1.422, 9.625, 3.039], [4.627, 10.278, 5.515], [6.698, 8.19, 7.934]]}}, "structure_relaxed_by_dft": {"cubic_cell_side_angstrom": 10.466, "positions_angstrom": {"Al": [[8.428, 8.883, 3.9], [10.464, 4.772, 7.368], [0.438, 7.107, 9.053], [0.326, 9.902, 7.069], [4.582, 10.003, 7.226], [3.509, 6.756, 9.858], [0.729, 0.091, 4.45], [5.502, 8.989, 4.575], [3.564, 6.439, 4.588], [0.543, 7.529, 5.74], [7.904, 0.745, 5.003], [8.54, 3.58, 9.511], [1.308, 6.153, 3.201], [8.545, 6.241, 10.338], [1.112, 1.398, 1.643], [9.593, 4.006, 1.968], [5.005, 1.948, 8.201], [4.159, 3.824, 6.451]], "Hf": [[1.405, 4.161, 10.428], [5.907, 8.622, 9.834], [7.853, 0.766, 8.394], [6.146, 6.773, 2.163], [3.636, 4.777, 2.02], [2.659, 9.72, 9.602], [7.331, 3.573, 6.617], [6.807, 3.359, 2.762], [8.709, 5.905, 4.338], [4.654, 1.605, 4.471], [1.319, 3.312, 4.532], [5.427, 4.402, 9.604], [3.314, 9.005, 2.188], [8.241, 0.726, 1.171], [1.861, 1.999, 7.572], [5.523, 6.614, 6.98], [0.041, 8.734, 1.673], [4.326, 1.548, 1.182], [8.52, 7.728, 7.146]], "O": [[4.696, 7.709, 5.453], [8.722, 1.853, 9.912], [6.796, 2.681, 8.503], [7.401, 10.046, 10.068], [8.088, 1.668, 6.465], [8.036, 5.109, 2.364], [2.934, 3.076, 1.253], [6.412, 1.655, 1.475], [6.682, 1.657, 4.104], [0.484, 3.006, 1.385], [1.185, 1.601, 3.484], [0.744, 1.074, 6.103], [4.836, 2.442, 9.927], [1.629, 5.515, 1.525], [7.59, 4.12, 4.673], [8.989, 3.902, 7.811], [5.952, 0.37, 7.932], [5.608, 4.748, 1.231], [3.403, 5.045, 10.267], [2.522, 4.67, 3.738], [7.114, 9.586, 4.935], [10.274, 0.299, 1.159], [2.909, 7.19, 2.998], [10.038, 7.445, 0.156], [9.368, 0.047, 4.305], [1.018, 3.667, 6.473], [7.359, 4.847, 9.868], [5.434, 2.532, 6.271], [7.143, 7.301, 0.405], [4.54, 10.006, 0.296], [8.998, 6.573, 8.648], [10.334, 4.577, 3.598], [8.495, 9.346, 2.17], [3.984, 0.408, 2.962], [7.482, 7.331, 3.558], [9.608, 4.648, 0.211], [10.271, 7.157, 3.015], [0.218, 8.013, 7.495], [2.174, 7.636, 9.162], [9.004, 9.842, 7.446], [0.891, 5.404, 8.751], [1.754, 6.579, 4.995], [9.274, 7.951, 5.188], [0.984, 2.725, 9.11], [3.991, 5.471, 6.025], [3.125, 2.654, 5.395], [8.592, 2.539, 2.252], [2.436, 0.74, 0.637], [5.799, 4.652, 7.465], [4.939, 5.757, 3.439], [9.938, 5.901, 6.115], [7.333, 6.323, 6.129], [1.904, 8.73, 0.764], [3.588, 3.272, 7.98], [4.455, 7.51, 0.739], [1.094, 9.221, 5.598], [4.242, 8.806, 8.44], [5.288, 8.56, 2.896], [4.731, 3.011, 2.986], [1.208, 0.026, 8.467], [5.029, 6.442, 8.981], [3.544, 0.784, 7.947], [1.422, 9.574, 3.043], [4.61, 10.259, 5.496], [6.686, 8.177, 7.909]]}}, "run_times": ["melt and quench on the learned potential PET-MAD-S 1.6 (with VASP's single points, to correct its pressure), 2 runs (97 atoms): 6,500 to 6,639 s each on 4 vCPUs (AMD EPYC).", "r²SCAN+rVV10 relaxation in VASP, 6 runs (97 to 102 atoms): 228 to 527 s each on 16 vCPUs (AMD EPYC, Intel Xeon).", "r²SCAN response to a field in VASP, 4 runs (97 to 102 atoms): 743 to 1,150 s each on 16 vCPUs (AMD EPYC, Intel Xeon).", "r²SCAN+rVV10 force constants in VASP, 4 runs (97 to 102 atoms): 495 to 874 s each on 16 vCPUs (AMD EPYC).", "r²SCAN+rVV10 elastic constants in VASP, 6 runs (97 to 102 atoms): 650 to 1,090 s each on 16 vCPUs (AMD EPYC, Intel Xeon).", "HSE06 levels in VASP, 4 runs (97 to 102 atoms): 140 to 230 s each on 16 vCPUs (AMD EPYC, Intel Xeon).", "r²SCAN optical spectrum in VASP, 4 runs (97 to 102 atoms): 379 to 470 s each on 16 vCPUs (AMD EPYC, Intel Xeon).", "melt and quench on the learned potential PET-MAD-S 1.6, 4 runs (97 to 102 atoms): 4,944 to 5,666 s each on 4 vCPUs (AMD EPYC, Intel Xeon)."]}